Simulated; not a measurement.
{"formula": "Ba2LaZn2TaO8", "space_group": "P4/mmm", "property": "Seebeck coefficient against doping and temperature", "of": {"carriers": "holes"}, "method": {"name": "Boltzmann equation at a constant relaxation time, on r²SCAN's bands with spin–orbit coupling", "program": "The DFT code and BoltzTraP2 26.3.1", "known_error": "In our tests on 18 doped crystals with gaps under 1 eV in r²SCAN, it missed 76 measured coefficients by 24 μV/K in the median, and nine in ten by under 100. Our checks add no k-points between the lines that a note describes, so a value can occasionally be off by several times what they show, above all where many bands cross near an edge, as in a supercell."}, "notes": ["The undoped values hang on the gap, and the coefficient above all on the assumption that electrons and holes have the same relaxation time.", "Each mass is that of one parabolic band with as many holes and the same conductivity or Seebeck coefficient. Those are of the holes alone, and count the undoped crystal's own among them.", "While one sign of carrier conducts, the coefficient depends on how the relaxation time changes with energy, and not on its length. The second set of values has scattering in proportion to the density of states, which in doped crystals missed measurements by more, nearly always falling short, and sometimes had the wrong sign.", "The highest power factor is sought among the dopings of 10¹⁷ to 10²¹ per cm³ that give the coefficient the carriers' own sign, and leave the Fermi level within 0.5 eV of the gap.", "Doping only moves the Fermi level in the static crystal's bands, which is crude at 10²¹ per cm³. Phonon drag and polarons are left out, and whether the crystal can be so doped or so heated isn't calculated.", "The remaining notes are on the crystal's structure and ground state.", "The gap of an oxide of Zn, Cd, In or tetravalent Sn in r²SCAN is often half the real one."], "caution": "Some of these results are doubtful; see the notes after them.", "values": {"net_doping_per_cm3": [1e+18, 1e+19, 1e+20, 1e+21], "seebeck_coefficient_microvolt_per_K": {"300 K": [402, 332, 151, 30], "600 K": [-46, 134, 218, 59], "900 K": [-38, 5, 203, 84]}, "seebeck_coefficient_with_scattering_by_density_of_states_microvolt_per_K": {"300 K": [270, 299, 112, 27], "600 K": [-208, -72, 177, 52], "900 K": [-174, -156, 89, 73]}, "seebeck_coefficient_by_axis_microvolt_per_K": {"a": {"300 K": [402, 332, 151, 30], "600 K": [-46, 134, 218, 59], "900 K": [-38, 5, 203, 84]}, "c": {"300 K": [null, null, null, null], "600 K": [null, null, null, null], "900 K": [null, null, null, null]}}, "conductivity_over_relaxation_time_1e18_per_ohm_m_s": {"300 K": [0.039, 0.33, 3.2, 30], "600 K": [0.61, 0.64, 3.2, 29], "900 K": [2.1, 2.0, 3.6, 29]}, "conductivity_over_relaxation_time_by_axis_1e18_per_ohm_m_s": {"a": {"300 K": [0.059, 0.5, 4.9, 45], "600 K": [0.91, 0.96, 4.8, 44], "900 K": [3.2, 3.1, 5.3, 44]}, "c": {"300 K": [null, null, null, null], "600 K": [null, null, null, null], "900 K": [null, null, null, null]}}, "undoped_seebeck_coefficient_microvolt_per_K": {"300 K": -139, "600 K": -67, "900 K": -42}, "undoped_seebeck_coefficient_with_scattering_by_density_of_states_microvolt_per_K": {"300 K": -321, "600 K": -219, "900 K": -176}, "undoped_seebeck_coefficient_by_axis_microvolt_per_K": {"a": {"300 K": -139, "600 K": -67, "900 K": -42}, "c": {"300 K": null, "600 K": null, "900 K": null}}, "undoped_conductivity_over_relaxation_time_1e18_per_ohm_m_s": {"300 K": 0.025, "600 K": 0.62, "900 K": 2.1}, "undoped_conductivity_over_relaxation_time_by_axis_1e18_per_ohm_m_s": {"a": {"300 K": 0.037, "600 K": 0.93, "900 K": 3.2}, "c": {"300 K": null, "600 K": null, "900 K": null}}, "undoped_carriers_of_each_sign_per_cm3": {"300 K": 2.7e+17, "600 K": 6.9e+18, "900 K": 2.4e+19}, "fermi_level_below_the_valence_band_top_eV": {"300 K": [-0.1, -0.04, 0.04, 0.27], "600 K": [-0.15, -0.12, 0.0, 0.27], "900 K": [-0.17, -0.15, -0.04, 0.26]}, "conductivity_mass_in_electron_masses": {"300 K": [0.85, 0.86, 0.87, 0.95], "600 K": [0.88, 0.88, 0.89, 0.96], "900 K": [0.91, 0.91, 0.91, 0.97]}, "seebeck_mass_in_electron_masses": {"300 K": [1.3, 1.3, 1.3, 1.0], "600 K": [1.3, 1.3, 1.3, 1.0], "900 K": [1.2, 1.2, 1.2, 0.98]}, "highest_power_factor_over_relaxation_time_1e10_W_per_m_K2_s": {"300 K": 7.6, "600 K": 18, "900 K": 27}, "doping_at_that_power_factor_per_cm3": {"300 K": 2e+20, "600 K": 3e+20, "900 K": 4e+20}, "seebeck_coefficient_at_that_power_factor_microvolt_per_K": {"300 K": 122, "600 K": 151, "900 K": 149}, "gap_of_these_bands_eV": 0.26}, "structure": {"cell": {"a": 4.037, "c": 11.829}, "sites": [["Ba", "2g", 0, 0, 0.3032], ["La", "1a", 0, 0, 0], ["Zn", "2h", 0.5, 0.5, 0.1579], ["Ta", "1d", 0.5, 0.5, 0.5], ["O", "2e", 0, 0.5, 0.5], ["O", "2h", 0.5, 0.5, 0.3351], ["O", "4i", 0, 0.5, 0.1316]], "relaxed_in": "r²SCAN", "starting_structure": "a calculated one from the Open Quantum Materials Database"}, "ground_state": {"method": "r²SCAN", "program": "dft", "energy_above_hull_meV_per_atom": 30, "magnetic_order": "none"}, "notes_on_the_results": {"notes": ["The undoped crystal's own electrons and holes change the coefficient by 10 μV/K or more up to 10¹⁸ per cm³ at 300 K, up to 10¹⁹ at 600 K and up to 10²⁰ at 900 K, and the second set's often at heavier doping and lower temperature too. Those values, of which some even have their sign reversed, hang on the gap, and on giving electrons and holes the same relaxation time. r²SCAN usually makes a gap too narrow. HSE06 gives these bands a gap of 1.27 eV.", "The bands have a gap of 0.26 eV, against a gap of 0.27 eV without spin–orbit coupling. r²SCAN puts empty f bands too low and filled ones too high, so these results would be unreliable if the narrow f bands of La lay near a band edge, which this calculation doesn't tell.", "Within 0.3 eV of their top, the valence bands have maxima at A (one valley) and at M (one valley, 0.07 eV lower). Valleys with a barrier of under 15 meV between them count as one. Where two bands cross, the interpolation can make the crossing look like a valley.", "The sums count the calculated bands' states within 1.2 eV of the band edges, with BoltzTraP2's limit on the Fermi function's argument (fd._FD_XMAX) set to 60. For the second set, our script finds the mean squared velocity at each energy in bins of 0.005 meV, on up to eight randomly shifted k-meshes.", "BoltzTraP2 interpolated the bands from 328 k-points that symmetry leaves distinct, and misses further points near the edges by about 1 meV. The crystal's lattice planes lie up to 11.8 Å apart, so each k-point near a band edge was put on a line of 16 across the zone, at right angles to those planes. As a check, the sums were repeated with lines of half as many, and with a Fourier series that is smoother from one line to the next, and on a coarser mesh of the interpolated bands, each time with other random shifts. That changes the given tables of Seebeck coefficients and conductivities by 2% or less, with a coefficient's size taken as at least 86 μV/K and at most 500. Any that it changes by over 5%, or doesn't give, is null, as is an axis's coefficient wherever its conductivity is. So is any mass or power factor that rests on one, or itself changes by over 10%, or whose best doping isn't settled.", "The values without an axis are for grains of all orientations side by side. It can conduct under 5% as well along c as it does at best, so the coefficient there is of little use, and a few carriers of the other sign can set it."]}, "run_times": {"this_property": ["r²SCAN+SOC single point with band energies, 3 runs (14 atoms, 100 k-points): from 16 s (bands at 72 k-points) to 37 s (bands at 80 k-points) on 16 vCPUs, summing to 78 s.", "r²SCAN+SOC single point with band energies (14 atoms, 100 k-points, bands at 192 k-points): 60 s on 16 vCPUs (Intel Xeon).", "BoltzTraP2, band interpolation and Boltzmann transport, 4 runs (14 atoms, 4 bands): from 7 s (184 irreducible k-points) to 17 s (328 irreducible k-points) on 4 vCPUs (AMD EPYC), summing to 42 s.", "BoltzTraP2, band interpolation and search for valleys (14 atoms, 4 bands, 142 irreducible k-points): 2 s on 4 vCPUs (Intel Xeon).", "Together these used 40 vCPU-minutes."]}}